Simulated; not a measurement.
{"formula": "Nb6OsPt", "space_group": "Pm-3", "property": "optical response and colour of a metal", "method": {"name": "r²SCAN", "program": "dft", "known_error": "In our tests on 21 metals, its reflectance near 633 nm missed the measured one by 4 percentage points in the median, but by 19 to 28 in copper, TiN and AuAl₂, and in an earlier test by 38 in VN."}, "notes": ["The spectrum is that of independent particles, without local fields or spin–orbit coupling. The free electrons' damping isn't calculated, but taken as 0.1 eV. The transitions between bands are smeared by 0.1 eV, and their lifetimes, which would smooth peaks and dips, are left out.", "A reflectance is a flat surface's at normal incidence, and the colour is that of its mirror reflection in daylight. They and ε are means over polarisations. The film is free-standing and has that mean ε, and the sunlight is AM1.5G. The sphere is far smaller than the wavelength, and a value for a range is a mean over photon energy.", "The lowest plasmon is taken as the first energy at which ε₁ rises through zero with an ε₂ under 2, or under 5 if that zero is sharp. The strongest peak of energy loss can lie far higher. Over 8 eV ε₁ often grazes zero, so the plasmon can be many eV wide, and another zero could have counted. Its energy hasn't been tested against measurement."], "structure": {"cell": {"a": 5.16}, "sites": [["Nb", "6f", 0.2473, 0, 0.5], ["Os", "1a", 0, 0, 0], ["Pt", "1b", 0.5, 0.5, 0.5]], "relaxed_in": "r²SCAN", "starting_structure": "a calculated one, made by putting other elements into a structure from the Materials Project or the Crystallography Open Database and relaxing it with the learned potential PET-OMat"}, "values": {"unscreened_plasma_energy_of_free_electrons_eV": 3.81, "lowest_plasmon_eV": 22.51, "interband_onset_eV": null, "reflectance_percent": {"450 nm": 62, "550 nm": 66, "633 nm": 67, "650 nm": 68}, "permittivity_at_633_nm": {"ε1": -8.2, "ε2": 39}, "interband_ε2": {"0.5 eV": 98, "0.75 eV": 75, "1 eV": 64, "1.25 eV": 52, "1.5 eV": 49, "2 eV": 37, "3 eV": 20, "5 eV": 13}, "plasmonic_quality_−ε1/ε2_at_633_nm": 0.21, "colour_CIELAB": {"L*": 85, "a*": -1, "b*": 3, "C*": 3}, "sunlight_absorbed_by_an_opaque_piece_percent": 33, "daylight_through_a_10_nm_film_percent": 12, "absorption_of_a_small_sphere_in_water_um2_per_um3": {"400 to 700 nm": 9.8, "700 to 1350 nm": 2.7}, "mean_interband_ε2_from_800_to_2500_nm": 66}, "ground_state": {"method": "r²SCAN", "program": "dft", "energy_above_hull_meV_per_atom": 0, "magnetic_order": "none"}, "notes_on_the_results": {"notes": ["The mean ε₁ first rises through zero at 0.46 eV, but with an ε₂ of 114 that is too damped to count as a plasmon. The lowest zero that is sharp, or has little loss, is the plasmon at 22.51 eV.", "Up to 8 eV, the mean ε₂ of the transitions between bands has a local peak of 14 at 5.4 eV. It is already over 1 at 0.3 eV, the lowest energy that is looked at, so no onset is given. A clear window, in which it stays under 1 just above the plasmon, is looked for only where the plasmon lies under 5 eV.", "The absorption of a small sphere of it in water has no strong, clear peak between 0.5 and 5 eV, but rises to 41 μm² per μm³ by 5 eV. The sphere's plasmon needs ε₁ near −3.5 and a small ε₂."]}, "run_times": {"this_property": ["r²SCAN single point with independent-particle optics (8 atoms, 432 k-points, 139 bands, k·p interpolation between the k-points): 69 s on 4 vCPUs (Intel Xeon)."]}}